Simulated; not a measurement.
{"guest": "H", "face": "Al₃Sc(111)", "about": "H in place of Al, from the face inwards. That bears on whether it gathers at the face of a growing film of Al3Sc, or is buried in it. The face was cut from the crystal with a = 4.09 Å, with Al and Sc outermost.", "method": "Plane-wave PAW DFT in VASP 6.6.1, with its usual datasets at 450 eV. rev-vdW-DF2 made the structures, from the proposals of the learned potential PET-MAD. RPBE, BEEF-vdW and r²SCAN+rVV10 are single points on those, with all lengths scaled to each one's own lattice. The face is an ideal one, in a small cell with no other defect, and energies are electronic unless they say otherwise. The slab is Al54Sc18, 12.0 Å thick with its lowest 24 atoms held, in a cell of 0.87 nm² by 25.3 Å. Its k-mesh is 2×2 shifted for structures and 4×4 shifted for energies, which are extrapolated from a Gaussian smearing of 0.2 eV, and have a dipole correction. The slab's runs have no spin, and each state was tested for a magnet from one start in rev-vdW-DF2. Against rev-vdW-DF2's, lengths are +1.1% in RPBE, +0.1% in BEEF-vdW, -0.3% in r²SCAN+rVV10. The guest is counted from ½ H2, in the gas, and the atom that it replaces from solid Al, which needn't be in equilibrium with this compound.", "search": "One Al atom was replaced in each of 3 of its planes. At each site, PET-MAD relaxed 32 starts up to 1.5 Å off the site, and DFT the lowest one or two that stayed within 2.4 Å of it and left the other atoms on theirs. Any structure in which whole planes of the film had slid was set aside, even if lower, since these values are for the unfaulted film. The guest may be lower between the atoms, on top of the face, or where a neighbour has filled the site, none of which is sought here, and nor is any barrier.", "known_errors": ["Our check against measurements, mostly quoted ones, had only lone atoms in pure metals, with no halogen and only two on a lattice site. It added the interstitials' zero-point energies. For the deepest H's energy against the enthalpy of solution in the bulk, in 14 cases (H), rev-vdW-DF2 was off by a mean 0.11 eV (24% of their mean size), and by 21% in the changes between them, which met our mark. The first figure is 42% in RPBE, 52% in BEEF-vdW and 23% in r²SCAN+rVV10. For the face's state against the deepest, beside the enthalpy of segregation, in 15 cases (C, S, Si and H), rev-vdW-DF2 was off by a mean 0.29 eV (23% of their mean size), and by 56% in the changes between them, which missed our mark. The first figure is 25% in RPBE, 25% in BEEF-vdW and 30% in r²SCAN+rVV10. Those on a lattice site were off by 0.70 eV (50%) and 0.75 eV (79%), against measurements that we had marked beforehand as weak.", "In random samples, the differences between a case's states and tops moved by a mean 0.01 eV (1% of their mean size) and at most 0.10 eV, in 174 cases, with two more k-points each way in rev-vdW-DF2. Lone atoms' formation energies then moved by a mean 0.01 eV (1% of their mean size) and at most 0.14 eV, in 171 cases. The Bader charges' grid wasn't tested.", "Our DFT code, a second code with its own datasets, differed on the energies between states and tops by a mean 0.02 eV (1% of their mean size) and at most 0.14 eV, in 122 cases, and in r²SCAN+rVV10 by a mean 0.02 eV (1% of their mean size) and at most 0.15 eV, in 122 cases. It didn't repeat the formation energies.", "On lattice sites, a larger slab moved those differences in rev-vdW-DF2 by a mean 0.11 eV (13% of their mean size) and at most 0.53 eV, in 18 cases, and the formation energies by a mean 0.09 eV (5% of their mean size) and at most 0.59 eV, in 20 cases.", "Between the atoms, a larger slab moved those differences in rev-vdW-DF2 by a mean 0.08 eV (4% of their mean size) and at most 0.37 eV, in 9 cases, and the formation energies by a mean 0.05 eV (4% of their mean size) and at most 0.20 eV, in 9 cases.", "With three times the starts, on the same potential, 1 of 119 states and 1 of 15 tops were new or over 0.05 eV lower."], "sites": [{"site_under_the_outermost_atoms_Å": 0.0, "the_guest_lies": "at the side of the vacancy, whose own cost these energies include", "formation_energy_eV": {"rev-vdW-DF2": 0.73, "RPBE": 0.79, "BEEF-vdW": 0.76, "r²SCAN+rVV10": 0.7, "range": "0.09 eV, 12% of their mean size", "signs": "agree"}, "energy_over_that_at_4.9_Å_eV": {"rev-vdW-DF2": -0.83, "RPBE": -0.85, "BEEF-vdW": -1.03, "r²SCAN+rVV10": -0.99, "range": "0.20 eV, 22% of their mean size", "signs": "agree"}, "in_rev-vdW-DF2": {"move_off_the_site_Å": 2.37, "height_over_the_clean_face's_outermost_atoms_Å": 0.96, "nearest_neighbours_Å": {"Al": [1.7], "Sc": [2.03]}, "bader_charge_e": -0.75, "largest_move_of_a_film_atom_Å": 0.19, "it_and_its_neighbours_Å": "H 0.00 0.00 0.96; Al -0.85 -1.02 -0.10; Sc 1.60 0.53 -0.17"}}, {"site_under_the_outermost_atoms_Å": 2.5, "the_guest_lies": "at the side of the vacancy, whose own cost these energies include", "formation_energy_eV": {"rev-vdW-DF2": 1.52, "RPBE": 1.63, "BEEF-vdW": 1.73, "r²SCAN+rVV10": 1.62, "range": "0.21 eV, 13% of their mean size", "signs": "agree"}, "energy_over_that_at_4.9_Å_eV": {"rev-vdW-DF2": -0.04, "RPBE": -0.01, "BEEF-vdW": -0.05, "r²SCAN+rVV10": -0.06, "range": "0.05 eV, of values near zero", "signs": "too near zero to tell"}, "in_rev-vdW-DF2": {"move_off_the_site_Å": 1.46, "height_over_the_clean_face's_outermost_atoms_Å": -2.16, "nearest_neighbours_Å": {"Al": [1.78], "Sc": [2.02, 2.05]}, "bader_charge_e": -0.79, "largest_move_of_a_film_atom_Å": 0.29, "it_and_its_neighbours_Å": "H 0.00 0.00 -2.16; Al 0.40 1.68 -2.59; Sc 1.11 0.00 -0.47; Sc -2.01 0.11 -2.53"}}, {"site_under_the_outermost_atoms_Å": 4.9, "the_guest_lies": "at the side of the vacancy, whose own cost these energies include", "formation_energy_eV": {"rev-vdW-DF2": 1.56, "RPBE": 1.65, "BEEF-vdW": 1.79, "r²SCAN+rVV10": 1.68, "range": "0.23 eV, 14% of their mean size", "signs": "agree"}, "in_rev-vdW-DF2": {"move_off_the_site_Å": 1.39, "height_over_the_clean_face's_outermost_atoms_Å": -3.9, "nearest_neighbours_Å": {"Al": [1.82], "Sc": [2.1, 2.12]}, "bader_charge_e": -0.75, "largest_move_of_a_film_atom_Å": 0.16, "it_and_its_neighbours_Å": "H 0.00 0.00 -3.90; Al -0.98 -0.56 -2.48; Sc 1.49 0.85 -2.69; Sc -1.67 0.87 -4.87"}}], "doubts": ["Some of these results are doubtful; see the notes after them."], "notes_on_the_results": {"doubts": ["The state at 0.0 Å isn't the lowest that was found. A structure with the guest over 2.4 Å from the site lies 0.05 eV lower, in rev-vdW-DF2 on the structures' mesh, and such structures weren't sought for themselves.", "The state at 2.5 Å isn't the lowest that was found. A structure with the guest over 2.4 Å from the site lies 0.12 eV lower, in rev-vdW-DF2 on the structures' mesh, and such structures weren't sought for themselves."]}, "run_times": ["rev-vdW-DF2 single points on a crystal at several volumes in VASP, 2 runs (1 to 4 atoms): 364 to 396 s each on 16 vCPUs (AMD EPYC).", "RPBE single points on a crystal at several volumes in VASP, 2 runs (1 to 4 atoms): 19 to 30 s each on 16 vCPUs (AMD EPYC).", "BEEF-vdW single points on a crystal at several volumes in VASP, 2 runs (1 to 4 atoms): 347 to 408 s each on 16 vCPUs (AMD EPYC).", "r²SCAN+rVV10 single points on a crystal at several volumes in VASP, 2 runs (1 to 4 atoms): 100 to 170 s each on 16 vCPUs (AMD EPYC).", "a search with the learned potential PET-MAD, 4 runs (72 atoms): 38 to 64 s each on 16 vCPUs (AMD EPYC, Intel Xeon).", "rev-vdW-DF2 relaxation of a slab in VASP, with the learned potential PET-MAD choosing the steps, 10 runs (72 atoms): 349 to 660 s each on 16 vCPUs (AMD EPYC, Intel Xeon).", "rev-vdW-DF2 single point on a slab in VASP, with Bader's charges by critic2, 5 runs (72 atoms): 538 to 746 s each on 16 vCPUs (AMD EPYC, Intel Xeon).", "RPBE, BEEF-vdW and r²SCAN+rVV10 single points on a slab in VASP, 4 runs (72 atoms): 2,919 to 4,044 s each on 16 vCPUs (AMD EPYC, Intel Xeon).", "rev-vdW-DF2 test for spin in VASP, 4 runs (72 atoms): 769 to 2,602 s each on 16 vCPUs (AMD EPYC, Intel Xeon).", "rev-vdW-DF2 relaxation of a molecule, and its single points in four functionals, in VASP (2 atoms): 132 s on 16 vCPUs (AMD EPYC)."]}